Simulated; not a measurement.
{"formula": "Mg3CdTe4", "space_group": "P-43m", "property": "electric field gradients and quadrupole couplings", "method": {"name": "r²SCAN+rVV10", "program": "dft", "known_error": "In our tests on 74 crystals, 83 quadrupole couplings of various elements lay typically 10% from the measured ones, and within 25% four times in five, though small ones can be far off."}, "notes": ["The gradients are for atoms at rest. Vzz is the tensor's principal value of largest size. A coupling is the size of eQVzz/h, for the isotope's tabulated quadrupole moment Q (Stone, IAEA, INDC(NDS)-0833, 2021).", "Spin–orbit coupling is left out, which can move the gradients at and beside Te. In our tests it moved some heavy elements' by next to nothing, and Bi's in Bi₂Se₃ by over half.", "The remaining notes are on the crystal's structure and ground state.", "The gap in r²SCAN+rVV10 is typically 20 to 30% too narrow, by our tests.", "With spin–orbit coupling a gap in r²SCAN+rVV10 is usually too narrow, so it needn't be nearer the real one than the gap without."], "structure": {"cell": {"a": 6.458}, "sites": [["Mg", "3c", 0, 0.5, 0.5], ["Cd", "1a", 0, 0, 0], ["Te", "4e", 0.253, 0.253, 0.253]], "relaxed_in": "r²SCAN+rVV10", "starting_structure": "a calculated one from the Alexandria database"}, "values": {"sites": {"Mg": {"Vzz_1e21_V_per_m2": -0.094, "asymmetry": 0.0, "Vzz_axis": "along ⟨100⟩", "isotope": "25Mg", "quadrupole_coupling_size_MHz": 0.45, "highest_NQR_line_MHz": 0.135}, "Cd": {"Vzz_1e21_V_per_m2": 0.0}, "Te": {"Vzz_1e21_V_per_m2": 9.66, "asymmetry": 0.0}}}, "ground_state": {"method": "r²SCAN+rVV10", "program": "dft", "energy_above_hull_meV_per_atom": 2, "magnetic_order": "none"}, "notes_on_the_results": {"notes": ["Among the atoms of Mg, Vzz lies along 3 different directions."]}, "run_times": {"this_property": ["r²SCAN+rVV10 single point with electric field gradients (8 atoms, 128 k-points): 11 s on 4 vCPUs (AMD EPYC)."]}}